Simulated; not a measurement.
{"formula": "HfSiSe", "space_group": "P4/nmm", "property": "plasma frequency and Fermi velocity", "method": {"name": "r²SCAN", "program": "The DFT code and BoltzTraP2 26.3.1", "known_error": "In our tests on 28 metals, its plasma frequencies missed the measured ones by 13% in the median and were mostly too high, most of all in the magnets Fe and FeSn, at 1.7 and 2.6 times the measured."}, "notes": ["BoltzTraP2 interpolated the bands from 1085 irreducible k-points. The sums over the Fermi surface are at 300 K, without spin–orbit coupling. The plasma frequency is Drude's, unscreened. All electrons are taken to have one mean free path λ, which isn't calculated. Correlations that make electrons heavier are left out."], "caution": "The crystal's structure or ground state is in some doubt; see the notes after the results.", "structure": {"origin_choice": 2, "cell": {"a": 3.529, "c": 9.289}, "sites": [["Hf", "2c", 0.25, 0.25, 0.2292], ["Si", "2a", 0.75, 0.25, 0], ["Se", "2c", 0.25, 0.25, 0.6478]], "relaxed_in": "r²SCAN", "starting_structure": "a measured one from the Crystallography Open Database"}, "values": {"plasma_frequency_eV": 3.45, "rms_fermi_velocity_1e5_m_per_s": 7.45, "resistivity_times_mean_free_path_1e-16_ohm_m2": 33.4, "lowest_plasma_frequency_eV": 1.24, "highest_plasma_frequency_eV": 4.13, "resistivity_times_mean_free_path_along_best_axis_1e-16_ohm_m2": 23.9, "resistivity_times_mean_free_path_along_worst_axis_1e-16_ohm_m2": 160}, "ground_state": {"method": "r²SCAN", "program": "dft", "energy_above_hull_meV_per_atom": 0, "magnetic_order": "none"}, "notes_on_the_results": {"notes": ["The plasma frequency is 4.13 eV in the ab plane and 1.24 along c, with a root mean square of 3.45.", "The resistivity times λ is 23.9 × 10⁻¹⁶ Ω m² in the ab plane and 160 along c, with a harmonic mean of 33.4.", "The remaining notes are on the crystal's structure and ground state.", "Its volume ends 5% larger and its cell's c ends 12% longer than in the measured structure from which it began, which is beyond the usual error."]}, "run_times": {"this_property": ["r²SCAN single point with band energies, 2 runs (6 atoms, 384 k-points): 7 s (bands at 84 k-points) and 9 s (bands at 168 k-points) on 4 vCPUs (AMD EPYC).", "r²SCAN single point with band energies, 5 runs (6 atoms, 384 k-points): from 6 s (bands at 420 k-points) to 16 s (bands at 1,085 k-points) on 16 vCPUs, summing to 49 s.", "BoltzTraP2, band interpolation and Boltzmann transport, 4 runs (6 atoms): from 3 s (3 bands, 84 irreducible k-points) to 7 s (4 bands, 1,085 irreducible k-points) on 4 vCPUs (AMD EPYC), summing to 17 s.", "Together these used 15 vCPU-minutes."]}}